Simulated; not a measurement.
{"formula": "TeSe2", "space_group": "R-3m", "property": "band gap under pressure", "method": {"name": "r²SCAN+rVV10, from cells of slightly less and more volume with the shape and atoms relaxed, at 0 K", "program": "dft", "known_error": "In our tests of r²SCAN on nine mostly stiff crystals without moments, the gap's dE/d ln V was on average 1.0 eV from the measured one and its dE/dP 7 meV per GPa, though a soft crystal's error per GPa can be many times that."}, "notes": ["Its molecules, chains or layers are only weakly bound to one another, so the modulus, and any slope per GPa, is rough.", "The remaining notes are on the crystal's structure and ground state.", "The ground state's two gaps alone don't show whether spin–orbit coupling has inverted the bands.", "With spin–orbit coupling a gap in r²SCAN+rVV10 is usually too narrow, unless the bands are inverted, so it needn't be nearer the real one than the gap without."], "caution": "Some of these results are doubtful; see the notes after them.", "structure": {"cell": {"a": 3.937, "c": 18.792}, "sites": [["Te", "3a", 0, 0, 0], ["Se", "6c", 0, 0, 0.2448]], "relaxed_in": "r²SCAN+rVV10", "starting_structure": "a calculated one from the Open Quantum Materials Database"}, "values": {"gap_slope_with_pressure_meV_per_GPa": -97.7, "gap_slope_with_log_volume_eV": 2.56, "least_direct_gap_slope_with_log_volume_eV": 3.89, "hydrostatic_bulk_modulus_GPa": 26.2}, "ground_state": {"method": "r²SCAN+rVV10", "program": "dft", "energy_above_hull_meV_per_atom": 19, "band_gap_eV": 0.22, "band_gap_with_spin_orbit_eV": 0.1, "magnetic_order": "none"}, "notes_on_the_results": {"notes": ["With 1% less and more volume (steps of 0.01 in ln V), and the shape and atoms relaxed, the pressure changes by +0.27 and −0.25 GPa, which is a bulk modulus of 26.2 GPa. Each 1% of volume changes a by 0.16% and c by 0.69%.", "The r²SCAN+rVV10 gap changes by −26 meV when squeezed and by +26 meV when stretched, so dE/d ln V is 2.56 eV and dE/dP is −97.7 meV per GPa.", "The least direct gap changes by −39 meV when squeezed and by +38 meV when stretched, so its dE/d ln V is 3.89 eV and its dE/dP is −148.6 meV per GPa.", "Spin–orbit coupling more than halves the gap in r²SCAN+rVV10, so these values, which leave it out, may be far off.", "The remaining notes are on the crystal's structure and ground state.", "The crystal's relaxation began in space group C2/m with 3 atoms in the primitive cell, and ended within 0.03 Å of the higher symmetry of space group R-3m.", "The crystal lies 19 meV per atom above another structure of this formula, one from the Materials Project in space group C2, whose strongest bonds, judged by their lengths, form chains.", "In r²SCAN+rVV10, a gap as narrow as this crystal's is often half the real one, or less."]}, "run_times": {"this_property": ["r²SCAN+rVV10 relaxation in a fixed cell, 5 runs (3 atoms, 500 k-points): from 7 s (1 step) to 11 s (3 steps) on 4 vCPUs (AMD EPYC), summing to 44 s.", "r²SCAN+rVV10 single point with band energies, 3 runs (3 atoms, 256 k-points, bands at 157 k-points): 7 to 9 s each on 4 vCPUs (AMD EPYC), summing to 23 s.", "Together these used 4.5 vCPU-minutes."]}}